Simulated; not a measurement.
{"formula": "Pd5Au5In2", "space_group": "C2/m", "property": "optical response and colour of a metal", "method": {"name": "r²SCAN", "program": "dft", "known_error": "In our tests on 21 metals, its reflectance near 633 nm missed the measured one by 4 percentage points in the median, but by 19 to 28 in copper, TiN and AuAl₂, and in an earlier test by 38 in VN."}, "notes": ["The spectrum is that of independent particles, without local fields or spin–orbit coupling. The free electrons' damping isn't calculated, but taken as 0.1 eV. The transitions between bands are smeared by 0.1 eV, and their lifetimes, which would smooth peaks and dips, are left out.", "A reflectance is a flat surface's at normal incidence, and the colour is that of its mirror reflection in daylight. They and ε are means over polarisations. The film is free-standing and has that mean ε, and the sunlight is AM1.5G. The sphere is far smaller than the wavelength, and a value for a range is a mean over photon energy.", "r²SCAN puts the filled d bands of Au too high, so any transitions from them begin too low, in a true metal by some tenths of an eV.", "The lowest plasmon is taken as the first energy at which ε₁ rises through zero with an ε₂ under 2, or under 5 if that zero is sharp."], "structure": {"cell": {"a": 12.392, "b": 3.988, "c": 9.166, "beta": 117.73}, "sites": [["Pd", "2a", 0, 0, 0], ["Pd", "4i", 0.0817, 0, 0.7503], ["Pd", "4i", 0.1657, 0, 0.4987], ["Au", "2d", 0, 0.5, 0.5], ["Au", "4i", 0.2511, 0, 0.2541], ["Au", "4i", 0.3335, 0, 0.0005], ["In", "4i", 0.4174, 0, 0.7438]], "relaxed_in": "r²SCAN", "starting_structure": "a calculated one from the Alexandria database"}, "values": {"unscreened_plasma_energy_of_free_electrons_eV": 5.79, "least_unscreened_plasma_energy_over_polarisations_eV": 4.98, "polarisation_of_plasmon_and_onset": "in the direction in which the crystal conducts best", "lowest_plasmon_eV": null, "interband_onset_eV": null, "reflectance_percent": {"450 nm": 50, "550 nm": 59, "633 nm": 63, "650 nm": 64}, "permittivity_at_633_nm": {"ε1": -8.6, "ε2": 14}, "interband_ε2": {"0.5 eV": 54, "0.75 eV": 41, "1 eV": 34, "1.25 eV": 23, "1.5 eV": 18, "2 eV": 14, "3 eV": 9.2, "5 eV": 5.6}, "plasmonic_quality_−ε1/ε2_at_633_nm": 0.6, "colour_CIELAB": {"L*": 81, "a*": 1, "b*": 8, "C*": 8}, "sunlight_absorbed_by_an_opaque_piece_percent": 33, "daylight_through_a_10_nm_film_percent": 32, "width_of_hyperbolic_range_eV": 0.0, "absorption_of_a_small_sphere_in_water_um2_per_um3": {"400 to 700 nm": 23, "700 to 1350 nm": 4.5}, "mean_interband_ε2_from_800_to_2500_nm": 33}, "ground_state": {"method": "r²SCAN", "program": "dft", "energy_above_hull_meV_per_atom": 31, "magnetic_order": "none"}, "notes_on_the_results": {"notes": ["The free electrons' plasma energy is 5.79 eV (6.4 at 59° from c, 5.9 along b and 5.0 at 31° from a). The plasmon is given for light polarised in the direction in which the crystal conducts best. That polarisation's ε₁ first rises through zero at 5.51 eV, but with an ε₂ of 4.9 that is too damped to count as a plasmon. With such a loss a zero counts only if its width is under a fifth of its energy, and this one's width is more than that energy. That polarisation has no plasmon up to 24 eV.", "For light polarised in the direction in which the crystal conducts best, the ε₂ of the transitions between bands is already over 1 at 0.3 eV, the lowest energy that is looked at, so no onset is given.", "At 633 nm, depending on the polarisation, the reflectance runs from 60 to 66%, a contrast of 7 points by the unrounded values.", "The absorption of a small sphere of it in water has no strong, clear peak between 0.5 and 5 eV, but rises to 73 μm² per μm³ by 5 eV. The sphere's plasmon needs ε₁ near −3.5 and a small ε₂.", "From 5.50 eV to 6.42 eV, ε₁ is negative for one polarisation and positive for another, and that is the widest of several such stretches. But to count as hyperbolic it has to be larger in size than ε₂ in both, and no such range is 0.05 eV wide. Within that stretch it comes nearest at 6.18 eV, where ε is −0.26 + 5.3i at 15° from c and 0.26 + 5.3i at 43° from a."]}, "run_times": {"this_property": ["r²SCAN single point with independent-particle optics (12 atoms, 300 k-points, 193 bands, k·p interpolation between the k-points): 1.8 min on 16 vCPUs (AMD EPYC)."]}}